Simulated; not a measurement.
{"subject": "Diffusion of one Mg adatom on Co(0001)", "series": ["Adatoms on Co(0001), in which the adatom changes", "Mg adatoms on metals' close-packed faces, in which the substrate's metal changes"], "substrate": "The cell has Co₆₄ and one adatom, in 10.06 × 10.06 Å at 60°, and is 22.0 Å high. It was cut from the hcp crystal (a = 2.516 Å in RPBE, and r²SCAN+rVV10's c/a of 1.626), with close-packed rows along x, and its lowest 32 atoms are held. In RPBE the slab's moments of over 0.3 μB are all parallel. The clean slab was relaxed in each semilocal method, also from one random shake, which found nothing lower by over 0.02 eV. No other reconstruction was tried, whatever the real face does.", "method": {"RPBE": "Plane-wave PAW in the DFT code, with a cutoff of 420 eV (the middle of a smooth one), 3 × 3 k-points centred on Γ, Gaussian smearing of 0.15 eV extrapolated to zero, and a dipole correction. Spin is collinear, with a free moment. Each site and saddle is converged to 0.03 eV/Å on DFT's own forces, and each saddle's DFT curvature along its path is negative or nearly zero, unless a doubt says otherwise. Forces had an SCF tolerance of 1e-6 eV an atom, which is looser than the default. Each energy had the default, and the program's search for lower electronic states. In a magnetic slab that search keeps the order of the slab's moments.", "r²SCAN+rVV10": "Converged in the same way at its own lattice constant (-2.1%), with a cutoff of 510 eV. Its points began at RPBE's, and it had no search of its own for other sites or paths.", "search": "The learned potential PET-OMat-S v1.0.0, corrected to this case's 10 RPBE points, proposed the structures. From 6 unlike places it found 2 sites and traced 1 path between sites, and 5 exchanges with one surface atom, of which DFT followed the lowest if it came within about 0.6 eV of the hops. Every energy here is DFT's, but which sites a saddle joins, and the stability of each point in other directions, rest on that corrected potential. An exchange that DFT didn't follow can still end far below the adatom's lowest site.", "left_out": "The energies have no zero-point or thermal part, and no spin–orbit coupling. The cell is neutral, and the surface has no defects but those named."}, "known_errors": ["Against 87 measured barriers on flat faces, mostly of metals, r²SCAN+rVV10's median error is 26% (0.08 eV), more often too high than too low, which misses our mark of 20%. Between cases that share an adatom or a substrate and differ by over 0.1 eV, it has the right order in 169 of 186 pairs, with a mean error of 47% of the mean difference. The measurements have errors too, and those of different laboratories sometimes differ severalfold. On the 67 that all three have, the median errors are 25% in r²SCAN+rVV10, 26% in PBEsol and 19% in RPBE.", "Against 26 measured adsorption energies of metal atoms, nearly all on metals, r²SCAN+rVV10's median error is 26% (0.53 eV; always guessing the measured median gives 15%), and it binds too strongly in 21. That misses our mark of 10%.", "A harder search from other starts, begun on another potential, was made for 24 random cases of this sort. It changed none of 31 barriers by over 0.03 eV, and 2 more had a value in only one of the searches. Rearranged structures are only met by chance, and it met one over 0.1 eV below the usual search's lowest in 1 of those cases. In one its lowest site was 1.6 eV (20%) higher.", "In 15 random cases on flat metals, two more layers with a finer k-mesh and more vacuum changed barriers by a mean of 0.01 eV (2% of their mean size) and at most 0.03 eV, and adsorption energies by a mean of 0.04 eV (1% or less of their mean size) and at most 0.14 eV. In 1 case the larger cell gave no barrier. In one more the two cells' lowest sites were unlike structures, 2.8 eV apart.", "In 11 random cases on flat metals, a wider cell changed barriers by a mean of 0.01 eV (3% of their mean size) and at most 0.07 eV, and adsorption energies by a mean of 0.04 eV (1% of their mean size) and at most 0.11 eV. In one more the two cells' lowest sites were unlike structures, 1.1 eV apart."], "meanings": "An adsorption energy is from the clean slab and the free atom, and is negative where the atom binds. A barrier for hopping is the highest saddle on the lowest route that was found from the adatom's lowest site to a copy of it, less that site's energy. A structure counts as rearranged, and not as a site, if an atom of the slab has left its place, or if the adatom lies over 2 Å below where it would touch the slab from above (by covalent radii).", "energies_eV": {"barrier for hopping, in the easiest direction": {"RPBE": 0.03, "r²SCAN+rVV10": 0.056}, "adsorption energy": {"RPBE": -1.574, "r²SCAN+rVV10": -2.339}}, "rates_per_second": {"about": "At 25, 100, 250 and 400 °C, for crossing one copy of that saddle from the site that its barrier counts from, by transition-state theory with no tunnelling or recrossing. Every method takes RPBE's prefactors, which treat the adatom alone, on a held slab, as a quantum harmonic oscillator. The prefactors haven't been checked against measurements, and an error of 0.1 eV in a barrier changes a rate 49-fold at 25 °C and 5.6-fold at 400 °C.", "hopping, in the easiest direction": {"prefactor": "1.8e12, 1.8e12, 1.8e12, 1.8e12 (from vibrations of 2.3, 2.3 and 7.1 THz at the site, and 3.0 and 7.1 THz across the saddle)", "RPBE": "5.6e11, 7.1e11, 9.3e11, 1.1e12", "r²SCAN+rVV10": "2.0e11, 3.2e11, 5.2e11, 6.9e11"}}, "routes_in_RPBE": {"barrier for hopping, in the easiest direction": "Routes of this height span the whole plane. On the corrected potential one of them has 2 moves, of 1.4 and 1.4 Å, and advances by (1.2, -2.2) Å."}, "sites_and_saddles_in_RPBE": {"lowest site": {"place": "an fcc hollow (above no atom of the second layer)", "nearest_neighbours_A": "3 Co at 2.61", "height_over_the_clean_slab's_outermost_atom_A": 2.15, "most_displaced_atom_of_the_slab": "Co, by 0.03 Å", "adatom's_Bader_charge_e": 1.03, "adatom's_Hirshfeld_moment_muB_along_the_top_layer's": 0.02, "change_in_the_work_function_eV": -0.97, "atoms_around_the_adatom_A": "Mg 0.00 0.00 0.00; Co -1.27 0.73 -2.16; Co 1.28 0.73 -2.16; Co 0.00 -1.47 -2.16; Co 0.00 2.88 -2.13; Co -2.50 -1.45 -2.13; Co 2.50 -1.45 -2.13"}, "saddle of the hop": {"energy_over_the_lowest_site_eV": 0.03, "place": "a bridge", "nearest_neighbours_A": "1 Co at 2.54, 1 Co at 2.55, 1 Co at 2.90", "height_over_the_clean_slab's_outermost_atom_A": 2.15, "most_displaced_atom_of_the_slab": "Co, by 0.05 Å", "adatom's_Bader_charge_e": 1.02, "adatom's_Hirshfeld_moment_muB_along_the_top_layer's": 0.02, "change_in_the_work_function_eV": -0.97, "adatom's_rough_share_of_the_motion_along_the_path": 0.99, "atoms_around_the_adatom_A": "Mg 0.00 0.00 0.00; Co 0.50 1.19 -2.19; Co -0.80 -1.04 -2.19; Co 1.72 -1.00 -2.12; Co -2.01 1.15 -2.11; Co 2.99 1.16 -2.13; Co 0.48 -3.18 -2.13; Co -0.78 3.34 -2.14; Co -3.29 -1.01 -2.14; Co 0.48 -0.29 -4.13"}, "other site 1": {"energy_over_the_lowest_site_eV": 0.022, "place": "an hcp hollow (above an atom of the second layer)", "nearest_neighbours_A": "2 Co at 2.61, 1 Co at 2.62", "height_over_the_clean_slab's_outermost_atom_A": 2.15, "most_displaced_atom_of_the_slab": "Co, by 0.03 Å", "adatom's_Bader_charge_e": 1.02, "adatom's_Hirshfeld_moment_muB_along_the_top_layer's": 0.02, "change_in_the_work_function_eV": -0.97, "atoms_around_the_adatom_A": "Mg 0.00 0.00 0.00; Co 0.01 1.46 -2.17; Co -1.26 -0.74 -2.17; Co 1.28 -0.74 -2.17; Co -2.49 1.43 -2.13; Co 2.51 1.43 -2.13; Co 0.01 -2.90 -2.13; Co 0.01 -0.01 -4.13"}}, "clean_surface": {"work_function_eV": {"RPBE": 4.75, "r²SCAN+rVV10": 5.11}, "top_layer's_d_band_centre_from_the_Fermi_level_eV": {"RPBE": {"Co": -1.36}}, "largest_Hirshfeld_moment_of_an_atom_muB": {"RPBE": 1.77, "r²SCAN+rVV10": 1.87}}, "free_atom": {"moment_muB": {"RPBE": 0.0, "r²SCAN+rVV10": 0.0}}, "run_times": ["r²SCAN+rVV10 relaxation of a bulk metal in the DFT code (2 atoms): 14 s on 8 vCPUs (AMD EPYC).", "r²SCAN+rVV10 relaxation of a clean slab (64 atoms): 1,000 s on 16 vCPUs (AMD EPYC).", "RPBE relaxation of a bulk metal in the DFT code (2 atoms): 13 s on 8 vCPUs (AMD EPYC).", "RPBE relaxation of a clean slab, 2 runs (64 atoms): 28 to 134 s each on 16 vCPUs (AMD EPYC).", "search for sites and paths on the learned potential PET-OMat-S v1.0.0 (65 atoms): 175 s on 8 vCPUs (AMD EPYC).", "RPBE single points that steer the search in the DFT code, 2 runs (65 atoms): 106 to 169 s each on 16 vCPUs (Intel Xeon, Intel Xeon 6975P-C).", "search for sites and paths on the learned potential PET-OMat-S v1.0.0, corrected to the DFT points so far, 2 runs (65 atoms): 87 to 165 s each on 8 vCPUs (AMD EPYC, Intel Xeon).", "RPBE points that settle a minimum, and its search for lower states, in the DFT code, 2 runs (65 atoms): 145 to 475 s each on 16 vCPUs (AMD EPYC, AMD EPYC 9755).", "RPBE points that settle a saddle, and its search for lower states, in the DFT code (65 atoms): 386 s on 16 vCPUs (AMD EPYC).", "RPBE single point of a clean slab, with the search for lower states, in the DFT code (64 atoms): 142 s on 16 vCPUs (AMD EPYC).", "RPBE states of a free atom in the DFT code (1 atoms): 7 s on 8 vCPUs (AMD EPYC).", "RPBE single points for the adatom's vibrations in the DFT code, 2 runs (65 atoms): 474 to 662 s each on 16 vCPUs (AMD EPYC 9755, Intel Xeon).", "r²SCAN+rVV10 single point of a clean slab, with the search for lower states, in the DFT code (64 atoms): 250 s on 16 vCPUs (AMD EPYC).", "r²SCAN+rVV10 states of a free atom in the DFT code (1 atoms): 47 s on 8 vCPUs (AMD EPYC).", "r²SCAN+rVV10 points that settle a minimum, and its search for lower states, in the DFT code, 2 runs (65 atoms): 390 to 469 s each on 16 vCPUs (AMD EPYC, Intel Xeon).", "r²SCAN+rVV10 points that settle a saddle, and its search for lower states, in the DFT code (65 atoms): 495 s on 16 vCPUs (Intel Xeon)."]}